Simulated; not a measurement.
{"formula": "VCr4Ir5", "space_group": "P4/mmm", "property": "electric field gradients and quadrupole couplings", "method": {"name": "r²SCAN", "program": "dft", "known_error": "These runs use the DFT code's usual PAW data, as the ground state did."}, "notes": ["The gradients are for atoms at rest. Vzz is the tensor's principal value of largest size. A coupling is the size of eQVzz/h, for the isotope's tabulated quadrupole moment Q (Stone, IAEA, INDC(NDS)-0833, 2021). A site's number counts its element's sites in the structure's order.", "Spin–orbit coupling is left out, which can move the gradients at and beside Ir. In our tests it moved some heavy elements' by next to nothing, and Bi's in Bi₂Se₃ by over half.", "The gradients are those of the magnetic state, whose order, uneven filling of the orbitals or slight distortion can give a site a gradient or an asymmetry that the structure's symmetry forbids. Where it makes a site's atoms differ, the largest is given. An NQR line leaves out the hyperfine field of that order, which would split it.", "The remaining notes are on the crystal's structure and ground state.", "r²SCAN puts the magnetic metals Cr, Fe and Co too low in energy beside many of their compounds, so one that has been made can seem unstable, most of all where that element is among its competing phases.", "r²SCAN can give a metal moments that are too large, or that the real one lacks, and can choose the wrong order.", "r²SCAN's large moments on Cr made several metals' volumes over 5% too large in our tests."], "caution": "Some of these results are doubtful; see the notes after them.", "structure": {"cell": {"a": 2.72, "c": 18.427}, "sites": [["V", "1a", 0, 0, 0], ["Cr", "2g", 0, 0, 0.1996], ["Cr", "2g", 0, 0, 0.3999], ["Ir", "1d", 0.5, 0.5, 0.5], ["Ir", "2h", 0.5, 0.5, 0.0976], ["Ir", "2h", 0.5, 0.5, 0.2996]], "relaxed_in": "r²SCAN", "starting_structure": "a calculated one from the Alexandria database"}, "values": {"sites": {"V": {"Vzz_1e21_V_per_m2": 0.48, "asymmetry": 0.0, "isotope": "51V", "quadrupole_coupling_size_MHz": 0.6, "highest_NQR_line_MHz": 0.129}, "Cr1": {"Vzz_1e21_V_per_m2": -0.91, "asymmetry": 0.0, "isotope": "53Cr", "quadrupole_coupling_size_MHz": 3.32, "highest_NQR_line_MHz": 1.66}, "Cr2": {"Vzz_1e21_V_per_m2": -1.15, "asymmetry": 0.0, "isotope": "53Cr", "quadrupole_coupling_size_MHz": 4.18, "highest_NQR_line_MHz": 2.09}, "Ir1": {"Vzz_1e21_V_per_m2": 8.72, "asymmetry": 0.0, "Vzz_axis": "along c", "isotope": "191Ir", "quadrupole_coupling_size_MHz": 172, "highest_NQR_line_MHz": 86.1}, "Ir2": {"Vzz_1e21_V_per_m2": 13.2, "asymmetry": 0.0, "Vzz_axis": "along c", "isotope": "191Ir", "quadrupole_coupling_size_MHz": 261, "highest_NQR_line_MHz": 131}, "Ir3": {"Vzz_1e21_V_per_m2": 7.44, "asymmetry": 0.0, "Vzz_axis": "along c", "isotope": "191Ir", "quadrupole_coupling_size_MHz": 147, "highest_NQR_line_MHz": 73.4}}}, "ground_state": {"method": "r²SCAN", "program": "dft", "energy_above_hull_meV_per_atom": 20, "magnetic_order": "antiferromagnetic", "kind_of_order_is_decided_in_this_method": false}, "notes_on_the_results": {"notes": ["By Löwdin's projections in the DFT code, Ir1's d orbitals hold 7.96 electrons, and dxy + dx²−y² − (dxz + dyz)/2 − dz² is −0.08, with z along the axis of Vzz; Ir2's d orbitals hold 7.95 electrons, and dxy + dx²−y² − (dxz + dyz)/2 − dz² is −0.06, with z along the axis of Vzz; Ir3's d orbitals hold 7.95 electrons, and dxy + dx²−y² − (dxz + dyz)/2 − dz² is −0.08, with z along the axis of Vzz. These counts move charge from anions to cations, so they compare only between sites with like neighbours, and to about 0.03 electron. A positive imbalance makes Vzz more positive, but uneven p orbitals, which aren't counted, often outweigh it.", "The gradient at Ir1, Ir2 and Ir3 is less sure than the known error says.", "At V, Cr1 and Cr2, a coarser mesh of k-points may change the gradient by up to a quarter, or by 0.04 × 10²¹ V/m² where it is small.", "The remaining notes are on the crystal's structure and ground state.", "The magnetic order is undecided, since the lowest states are too close to rank with confidence."]}, "run_times": {"this_property": ["r²SCAN single point with electric field gradients (20 atoms, 676 k-points, spin-polarised): 82 s on 16 vCPUs (Intel Xeon).", "r²SCAN single point with electric field gradients on a coarser k-mesh as a check (20 atoms, 324 k-points, spin-polarised): 2.7 min on 4 vCPUs (Intel Xeon).", "r²SCAN single point (20 atoms, 324 k-points, spin-polarised): 57 s on 16 vCPUs (Intel Xeon).", "Together these used 48 vCPU-minutes."]}}